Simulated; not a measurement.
{"formula": "K2UO4", "space_group": "I4/mmm", "property": "point defect", "of": {"defect": "Ba on K's site"}, "method": {"name": "r²SCAN supercell at one k-point, searched from several starting structures in PBEsol, relaxed in VASP, given its energies by single points in our DFT code, corrected for its size, and set against HSE06's band edges", "program": "VASP 6.6.1 for the supercells' structures, with our DFT code for their energies, our DFT code for the band edges and the permittivity, and pydefect 0.10.1 for the correction", "known_error": "Twenty donors' levels were 0.15 eV from measured ones on average, but the seven deeper than 0.1 eV were 0.4 off and the worst 1.4; formation energies were 0.5 eV off for Schottky and Frenkel pairs, nearly all in halides, and a like calculation of neutral oxygen vacancies was 0.8 eV off. All those tests but the oxygen vacancies' had VASP's energies for the supercells, and not our DFT code's. The cells weren't relaxed again in our DFT code, which would usually change the energies only slightly. A capture's relaxation and emission peak are more sensitive to that."}, "notes": ["Charges from +1 to −1 were calculated, in a supercell of 49 atoms whose images lie 9.5 Å apart. There, at one mean-value k-point, away from Γ, VASP relaxed ten defect structures with PBEsol, and then, with r²SCAN, the best at each charge that the defect held. A relaxation stops, often at its first step in the second functional, once it is predicted to gain under 4 meV more in the first or 8 meV in the second, and that gain is counted. One that runs out of steps may have up to 50 meV left. The size correction (after Kumagai and Oba) uses a static permittivity of 6.1 to 14.8 by axis.", "The remaining notes are on the crystal's structure and ground state.", "Where empty 5f levels set the gap, that in r²SCAN can be far narrower than a hybrid functional's, and we haven't tested it against measurement.", "With spin–orbit coupling a gap in r²SCAN is usually too narrow, so it needn't be nearer the real one than the gap without."], "caution": "Some of these results are doubtful; see the notes after them.", "values": {"host_band_gap_eV": 3.92, "stable_charges": [1, 0], "further_charges_may_be_stable": true, "transition_levels": [{"charges": "+1/0", "above_valence_band_eV": 2.83, "below_conduction_band_eV": 1.08}], "formation_energy_with_fermi_level_at_valence_band_top_eV": {"+1": -2.69, "0": 0.14}, "formation_energy_with_fermi_level_in_mid_gap_eV": -0.73, "growth_for_these_energies": {"favours_the_defect": "most", "chemical_potentials_from_elements_at_0_K_eV": {"Ba": -2.87, "K": -0.83}, "in_equilibrium_with": ["solid KBaUO₄ from Alexandria"]}, "unpaired_electrons": {"+1": 0, "0": 1}, "capture_of_a_carrier": {"charge_before": 0, "captures": "hole", "zero_phonon_line_eV": 2.83, "relaxation_energy_eV": 0.36, "mean_phonon_energy_meV": null, "huang_rhys_factor": null, "classical_barrier_to_nonradiative_capture_eV": null, "emission_peak_if_radiative_eV": 2.47, "emission_width_at_300_K_eV": null}}, "structure": {"cell": {"a": 4.34, "c": 13.2}, "sites": [["K", "4e", 0, 0, 0.3491], ["U", "2a", 0, 0, 0], ["O", "4c", 0, 0.5, 0], ["O", "4e", 0, 0, 0.146]], "relaxed_in": "r²SCAN", "starting_structure": "a measured one from the Crystallography Open Database"}, "ground_state": {"method": "r²SCAN", "program": "our DFT code", "energy_above_hull_meV_per_atom": 0, "magnetic_order": "none"}, "notes_on_the_results": {"notes": ["Aligned by the mean electrostatic potential, HSE06's valence-band top lies 0.82 eV below r²SCAN's, and its conduction-band bottom 0.86 eV above r²SCAN's, whose gap is 2.24 eV with the supercell's settings. These values leave out spin–orbit coupling, which narrows the ground state's gap by 0.57 eV. Unless it is said below, a deep level stays put while those edges move, so its depth changes by that edge's shift.", "The formation energies and levels are from single points in our DFT code with r²SCAN, at the same k-point, on the structures that VASP relaxed: the perfect cell's and the defect's at charges of +1 and 0. The elements' energies are our DFT code's too, as the chemical potentials are. The structures, the spins, the orbitals that decide which states count and the relaxation that follows a capture are VASP's. So are r²SCAN's own gap and band edges above, and the energy by which the perfect crystal traps a carrier, which therefore compares only roughly with the energies here.", "At a charge of +1, it has 9 O at 2.64 to 2.93 Å, where K had 9 O at 2.68 to 3.07 Å. At a charge of 0, with one unpaired electron and 87% of the atoms' spin on five U, it has 9 O at 2.64 to 2.92 Å, where K had 9 O at 2.68 to 3.07 Å.", "At a charge of 0 the defect can capture a hole from the valence-band top, which frees 2.83 eV. The atoms then move, by 0.6 amu^½ Å in mass-weighted distance, and give 0.36 eV to phonons, so the emission peaks at 2.47 eV. Of that relaxation, 0.29 eV is the correction for the cell's size, mostly for the ions' polarisation beyond it. The motion and its forces are only those within the cell. They relax too little within the cell for the phonons' energy to be told from noise, so the band's width isn't given. As it came, that energy is 83 meV, for a Huang–Rhys factor of 4.3, which is only for information. The two states' parabolas cross 4.2 eV up, which is the classical barrier to capture without light. Any error in HSE06's gap passes into these energies. With so little relaxation the barrier can't be told from noise either. The hole is taken from its band's edge, though by this method it first traps itself in this crystal, by 0.36 eV, which would lower the zero-phonon line by as much. In our tests in GaN, this method's emission peaks were 0.15 to 0.9 eV too low.", "Much of the conduction-band bottom lies on U, whose 5f levels r²SCAN misplaces, so the defect's levels are less sure than usual. At a charge of −1 the extra electrons spread widely from each of the search's usual starting structures that settled in PBEsol, whose conduction band lies too low. A DX centre isn't ruled out.", "O₂ is taken as no richer than at 1000 K and 1 bar, and all else is at 0 K. With the Fermi level less than 2.69 eV above the valence-band top its energy is below zero, so it would form until it had pushed the Fermi level back.", "Only the nearest neighbours are listed, so longer bonds may be left out. HSE06 often makes so wide a gap too narrow, by a few tenths of an eV or, in the widest, by over 2 eV, so levels may lie further from one edge or both than is given, and one just inside the true gap may be missed. The edges' error also passes into the formation energies of charged states, and of those with a shallow or localised carrier."]}, "run_times": {"this_property": ["Our DFT code, r²SCAN single point, 4 runs: from 5 s (7 atoms, 72 k-points) to 8.1 min (49 atoms, 1 k-point, spin-polarised) on 4 vCPUs, summing to 10 min.", "Our DFT code, HSE06 single point (7 atoms, 72 k-points): 16 s on 16 vCPUs (AMD EPYC).", "Our DFT code, r²SCAN single point with band energies (7 atoms, 147 k-points, bands at 4 k-points): 8 s on 4 vCPUs (AMD EPYC).", "Our DFT code, r²SCAN DFPT Γ-point phonons, permittivity and Born charges with their ground state (7 atoms, 147 k-points, 256-point k-mesh for the field's response in a reduced basis, 576-point k-mesh for the sum of the electric susceptibility): 1.9 min on 16 vCPUs (AMD EPYC).", "pydefect, finite-size charge corrections, 11 runs: 2 to 3 s each on 4 vCPUs (AMD EPYC), summing to 25 s.", "Its runs, timed or not, include those on the perfect crystal, and any on an element, but not those behind its hull of competing phases."]}}